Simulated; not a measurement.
{"formula": "TiNiPtGa", "space_group": "F-43m", "property": "relaxed structure and formation energy", "method": {"name": "r²SCAN", "program": "dft", "known_error": "On alloys and other crystals with few anions or none in our tests, it missed measured formation enthalpies by 0.05 eV per atom and volumes by 1.5% on average. Its competing phases and elements may have used any of our builds. Put on one zero, their energies agreed within 0.13 meV per atom in nine of ten, but about one magnetic run in fifty ended in another state."}, "notes": ["A learned potential took the relaxation's first steps, and DFT finished it. No distortion of lower symmetry was looked for, except any that an order of spins or orbitals brings, so the crystal may be unstable against one.", "The values with spin–orbit coupling rest on a further run, with no atom moved. All the others leave it out.", "The hull is built from a list of measured and predicted phases of these elements, in the same method. Most of those were relaxed by a learned potential and then loosely by DFT, which in a few left the potential's cell as it was.", "In our tests the cohesive energies of 22 transition metals missed by 0.4 eV per atom on average, and a compound carries its elements' errors in proportion.", "The states at the Fermi level are averaged over about 0.1 eV.", "Our list of phases has no other structure of this formula, so none was compared."], "values": {"formation_energy_eV_per_atom": -0.693, "energy_above_hull_meV_per_atom": 51, "cohesive_energy_eV_per_atom": 5.16, "band_gap_eV": 0.0, "states_at_fermi_level_per_eV_per_atom": 0.78, "unenhanced_sommerfeld_coefficient_mJ_per_K2_per_mol_of_atoms": 1.83, "density_g_per_cm3": 11.07, "volume_Å3_per_atom": 13.92, "magnetic_order": "none", "formation_energy_with_spin_orbit_eV_per_atom": -0.687, "band_gap_with_spin_orbit_eV": 0.0, "states_at_fermi_level_with_spin_orbit_per_eV_per_atom": 0.77, "dimensions_of_bonding": 3, "is_polar": false, "nearest_neighbours_Å": {"Ni–Ga": 2.62, "Ti–Ni": 2.62, "Ti–Pt": 2.62}, "neighbours": {"Ti": "4 Ni at 2.62 Å, 4 Pt at 2.62 Å and 6 Ga at 3.03 Å", "Ni": "4 Ti at 2.62 Å, 4 Ga at 2.62 Å and 6 Pt at 3.03 Å", "Pt": "4 Ti at 2.62 Å, 4 Ga at 2.62 Å and 6 Ni at 3.03 Å", "Ga": "4 Ni at 2.62 Å, 4 Pt at 2.62 Å and 6 Ti at 3.03 Å"}, "lowest_mixture_of_other_formulas": [{"formula": "TiPtGa", "space_group": "P-62c", "share_of_atoms": 0.532, "formation_energy_eV_per_atom": -0.909, "structure_is_by_analogy": true}, {"formula": "TiNi2Pt", "space_group": "Cmcm", "share_of_atoms": 0.29, "formation_energy_eV_per_atom": -0.666, "structure_is_by_analogy": true}, {"formula": "Ni13Ga9", "space_group": "C2/m", "share_of_atoms": 0.177, "formation_energy_eV_per_atom": -0.376, "structure_is_from": "the Materials Project"}], "energy_above_that_mixture_meV_per_atom": 51}, "structure": {"cell": {"a": 6.062}, "sites": [["Ti", "4a", 0, 0, 0], ["Ni", "4c", 0.25, 0.25, 0.25], ["Pt", "4d", 0.75, 0.75, 0.75], ["Ga", "4b", 0.5, 0.5, 0.5]], "relaxed_in": "r²SCAN", "before_relaxation": {"source": "a calculated one from the Open Quantum Materials Database", "space_group": "F-43m", "cell": {"a": 6.102}, "sites": [["Ti", "4a", 0, 0, 0], ["Ni", "4c", 0.25, 0.25, 0.25], ["Pt", "4d", 0.75, 0.75, 0.75], ["Ga", "4b", 0.5, 0.5, 0.5]]}}, "notes_on_the_results": {"notes": ["The formation energy is relative to ω-Ti (lower in r²SCAN than its usual form), ferromagnetic fcc Ni, fcc Pt and α-Ga.", "No lower state came from starting with parallel or opposed spins. The first, coarse run had moments, which died in the relaxation."]}, "run_times": {"relaxation_and_ground_state": ["The learned potential PET-OMat, first guess at the structure, which DFT may not use (4 atoms): 10 s on 4 vCPUs (AMD EPYC).", "r²SCAN single point, 7 runs: from 4 s (4 atoms, 8×8×8 k-mesh, light settings) to 19 s (8 atoms, 256 k-points, spin-polarised, light settings) on 4 vCPUs (Intel Xeon), summing to 73 s.", "r²SCAN relaxation, 3 runs (4 atoms): from 12 s (9×9×9 k-mesh, spin-polarised, 4 steps) to 15 s (16×16×16 k-mesh, 4 steps) on 4 vCPUs (Intel Xeon), summing to 39 s.", "r²SCAN single point with band energies (4 atoms, 9×9×9 k-mesh, bands at 132 k-points): 9 s on 4 vCPUs (Intel Xeon).", "r²SCAN single point with density of states (4 atoms, 14×14×14 k-mesh): 11 s on 4 vCPUs (Intel Xeon).", "r²SCAN+SOC single point with density of states (4 atoms, 14×14×14 k-mesh): 20 s on 16 vCPUs (Intel Xeon).", "Together these used 15 vCPU-minutes."]}}